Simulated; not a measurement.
{"formula": "Sr2GaNbO6", "space_group": "Fm-3m", "property": "elastic stiffness", "method": {"name": "r²SCAN, from the stresses under strains of about 1% with the atoms relaxed, at 0 K", "program": "dft", "known_error": "In our tests of r²SCAN on semiconductors and insulators without moments, the bulk modulus was typically 6% from the measured one (167 crystals), and the shear modulus 4%, mostly too high (57)."}, "notes": ["The constants are the independent ones, in Voigt's notation.", "The first three moduli are a polycrystal's, as Hill's means of Reuss's and Voigt's bounds, and they give the sound speeds and the Debye temperature. The hydrostatic bulk modulus is a single crystal's, in the limit of zero pressure. The minimum conductivity is Cahill's estimate of what vibrations alone would carry in the same solid fully disordered, at high temperature, and isn't the crystal's.", "An elastically stable crystal can still have unstable vibrations.", "The remaining notes are on the crystal's structure and ground state.", "In a wide-gap oxide of Ti, V, Nb, Ta, Mo or W, the gap in r²SCAN is typically 0 to 15% below the measured edge of absorption, by our tests."], "values": {"bulk_modulus_GPa": 180, "shear_modulus_GPa": 102, "young_modulus_GPa": 257, "poisson_ratio": 0.26, "elastically_stable": true, "elastic_constants_GPa": {"C11": 302, "C12": 119, "C44": 109}, "density_g_per_cm3": 5.86, "hydrostatic_bulk_modulus_GPa": 180, "bulk_modulus_bounds_GPa": [180, 180], "shear_modulus_bounds_GPa": [102, 102], "universal_anisotropy_index": 0.04, "bulk_over_shear_modulus": 1.76, "young_moduli_along_x_y_z_GPa": [235, 235, 235], "linear_compressibilities_along_x_y_z_per_TPa": [1.85, 1.85, 1.85], "longitudinal_sound_speed_km_per_s": 7.34, "transverse_sound_speed_km_per_s": 4.17, "mean_sound_speed_km_per_s": 4.64, "debye_temperature_K": 598, "minimum_lattice_thermal_conductivity_W_per_m_K": 1.6}, "structure": {"cell": {"a": 7.893}, "sites": [["Sr", "8c", 0.25, 0.25, 0.25], ["Ga", "4a", 0, 0, 0], ["Nb", "4b", 0.5, 0.5, 0.5], ["O", "24e", 0.2497, 0, 0]], "relaxed_in": "r²SCAN", "starting_structure": "a calculated one from the Materials Project"}, "ground_state": {"method": "r²SCAN", "program": "dft", "energy_above_hull_meV_per_atom": 0, "magnetic_order": "none"}, "run_times": {"this_property": ["r²SCAN relaxation in a fixed cell for the elastic constants, 2 runs (10 atoms, 6×6×6 k-mesh): 9 s (4 steps) and 13 s (3 steps) on 16 vCPUs."]}}